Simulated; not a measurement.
{"material": "amorphous Ta₀.₇Ti₀.₃O₂.₃₅ on 4H-SiC", "family": "amorphous insulators on GaN and silicon carbide", "design": {"channel": "4H-SiC", "host": "Ta", "guest": "Ti", "share": 0.3, "nitrogen": 0}, "what": "one periodic stack of amorphous Ta₀.₇Ti₀.₃O₂.₃₅ and 4H-SiC(0001), with two interfaces", "formula": "Ta20Ti8C120H24O78Si120", "method": "Quenched from the melt with the learned potential PET-MAD, and partly relaxed in r²SCAN with the channel's inner planes held. The barriers use this stack's line-up, HSE06 edges for the channel, and dielectric-dependent PBE0 edges for the vibrating glass. The channel is two mirrored halves, whose backs are capped with hydrogen and face each other across a gap.", "check_against_measurements": {"summary": "Barriers for holes were compared with 18 photoemission values from three groups, mostly of simple oxides on GaN. A change of insulator within one group's values was 0.63 eV off, against 1.03 eV for predicting no change, but among the metal oxides alone it was hardly better than predicting no change. Barriers for electrons failed the same check (1.6 eV off, no better than no change), and oxynitrides, the interface's own dipole and the other properties are unchecked.", "properties": {"barrier for holes": {"bar": "missed, with an error in a change of 0.63 eV, where 0.5 was allowed and predicting no change gives 1.03", "least_change_taken_as_resolved": "0.65 eV"}}, "failed": {"barrier for electrons": "an error in a change of 1.63 eV, against a bar of 0.50 and 1.60 for predicting no change"}}, "known_limit": "Against 12 measured cases on GaN and SiC, ten of this method's conduction edges were within about 0.8 eV, as often high as low. MgO's was about 3 eV too low, and that of an oxide of Al and Ti 1.5 eV too high. So a change in the barrier for electrons between insulators was no better than predicting none.", "caveats": ["By our own rule, a cell is partly crystallised if its cations' strongest Bragg peak is over half a perfect crystal's. Glassy ones have 0.15 to 0.4 of it, and some lie between.", "The hybrid's gaps of these glasses can miss those of real films by about 2 eV either way. Silica's is 9.9 eV against a measured 8.9 (Afanas'ev and Stesmans, 2000), and MgO's barriers on GaN are 2.3 eV for holes and 0.1 for electrons, against a measured 1.2 and 2.8 (Supardan and colleagues, 2019)."], "quench_ps": 13.8, "partly_crystallised": false, "strongest_bragg_peak_of_the_cations": 0.326, "barriers_ev": {"electrons": -0.166, "holes": 2.229}, "r2scan_gap_at_one_k_point_ev": 1.857, "largest_force_left_ev_angstrom": 0.281, "structure_from_learned_potential": {"lattice_angstrom": [[9.228, 5.328, 0.0], [-9.228, 5.328, 0.0], [0.0, 0.0, 45.476]], "sites_fractional": [["Si", 0.9949, 0.4959, 0.6028], ["Si", 0.1656, 0.8379, 0.6025], ["Si", 0.9957, 0.9994, 0.6025], ["Si", 0.1606, 0.3308, 0.6031], ["Si", 0.3339, 0.6692, 0.6045], ["Si", 0.3324, 0.1668, 0.6024], ["Si", 0.5014, 0.4984, 0.6037], ["Si", 0.6639, 0.8359, 0.6025], ["Si", 0.4959, 0.9993, 0.6035], ["Si", 0.6635, 0.3338, 0.6028], ["Si", 0.836, 0.6696, 0.6025], ["Si", 0.8313, 0.166, 0.6023], ["C", 0.1646, 0.6669, 0.5906], ["C", 0.3327, 0.0005, 0.5884], ["C", 0.1643, 0.1658, 0.5893], ["C", 0.3323, 0.5002, 0.5908], ["C", 0.4975, 0.8342, 0.5888], ["C", 0.4981, 0.333, 0.5882], ["C", 0.6666, 0.6686, 0.5898], ["C", 0.831, 0.0004, 0.5884], ["C", 0.664, 0.166, 0.5897], ["C", 0.8313, 0.5005, 0.5889], ["C", 0.9997, 0.8358, 0.588], ["C", 0.9965, 0.3321, 0.5879], ["Si", 0.1664, 0.6666, 0.5481], ["Si", 0.3334, 0.0001, 0.5472], ["Si", 0.1662, 0.1665, 0.5476], ["Si", 0.3332, 0.5001, 0.5483], ["Si", 0.4993, 0.8334, 0.5475], ["Si", 0.4996, 0.3333, 0.5473], ["Si", 0.6666, 0.6669, 0.5478], ["Si", 0.833, 0.0001, 0.5471], ["Si", 0.666, 0.1664, 0.5477], ["Si", 0.8329, 0.5, 0.5475], ["Si", 0.0001, 0.8339, 0.547], ["Si", 0.9993, 0.333, 0.5471], ["C", 0.1667, 0.5, 0.5335], ["C", 0.3333, 0.8333, 0.5335], ["C", 0.1667, 1.0, 0.5335], ["C", 0.3333, 0.3333, 0.5335], ["C", 0.5, 0.6667, 0.5335], ["C", 0.5, 0.1667, 0.5335], ["C", 0.6667, 0.5, 0.5335], ["C", 0.8333, 0.8333, 0.5335], ["C", 0.6667, 1.0, 0.5335], ["C", 0.8333, 0.3333, 0.5335], ["C", 0.0, 0.6667, 0.5335], ["C", 0.0, 0.1667, 0.5335], ["Si", 0.1667, 0.5, 0.4919], ["Si", 0.3333, 0.8333, 0.4919], ["Si", 0.1667, 1.0, 0.4919], ["Si", 0.3333, 0.3333, 0.4919], ["Si", 0.5, 0.6667, 0.4919], ["Si", 0.5, 0.1667, 0.4919], ["Si", 0.6667, 0.5, 0.4919], ["Si", 0.8333, 0.8333, 0.4919], ["Si", 0.6667, 1.0, 0.4919], ["Si", 0.8333, 0.3333, 0.4919], ["Si", 0.0, 0.6667, 0.4919], ["Si", 0.0, 0.1667, 0.4919], ["C", 0.1667, 0.6667, 0.478], ["C", 0.3333, 0.0, 0.478], ["C", 0.1667, 0.1667, 0.478], ["C", 0.3333, 0.5, 0.478], ["C", 0.5, 0.8333, 0.478], ["C", 0.5, 0.3333, 0.478], ["C", 0.6667, 0.6667, 0.478], ["C", 0.8333, 0.0, 0.478], ["C", 0.6667, 0.1667, 0.478], ["C", 0.8333, 0.5, 0.478], ["C", 0.0, 0.8333, 0.478], ["C", 0.0, 0.3333, 0.478], ["Si", 0.1667, 0.6667, 0.4365], ["Si", 0.3333, 0.0, 0.4365], ["Si", 0.1667, 0.1667, 0.4365], ["Si", 0.3333, 0.5, 0.4365], ["Si", 0.5, 0.8333, 0.4365], ["Si", 0.5, 0.3333, 0.4365], ["Si", 0.6667, 0.6667, 0.4365], ["Si", 0.8333, 0.0, 0.4365], ["Si", 0.6667, 0.1667, 0.4365], ["Si", 0.8333, 0.5, 0.4365], ["Si", 0.0, 0.8333, 0.4365], ["Si", 0.0, 0.3333, 0.4365], ["C", 1.0, 0.5, 0.4228], ["C", 0.1667, 0.8333, 0.4228], ["C", 0.0, 0.0, 0.4228], ["C", 0.1667, 0.3333, 0.4228], ["C", 0.3333, 0.6667, 0.4228], ["C", 0.3333, 0.1667, 0.4228], ["C", 0.5, 0.5, 0.4228], ["C", 0.6667, 0.8333, 0.4228], ["C", 0.5, 1.0, 0.4228], ["C", 0.6667, 0.3333, 0.4228], ["C", 0.8333, 0.6667, 0.4228], ["C", 0.8333, 0.1667, 0.4228], ["Si", 1.0, 0.5, 0.3811], ["Si", 0.1667, 0.8333, 0.3811], ["Si", 0.0, 0.0, 0.3811], ["Si", 0.1667, 0.3333, 0.3811], ["Si", 0.3333, 0.6667, 0.3811], ["Si", 0.3333, 0.1667, 0.3811], ["Si", 0.5, 0.5, 0.3811], ["Si", 0.6667, 0.8333, 0.3811], ["Si", 0.5, 1.0, 0.3811], ["Si", 0.6667, 0.3333, 0.3811], ["Si", 0.8333, 0.6667, 0.3811], ["Si", 0.8333, 0.1667, 0.3811], ["C", 0.1667, 0.6667, 0.3673], ["C", 0.3333, 0.0, 0.3673], ["C", 0.1667, 0.1667, 0.3673], ["C", 0.3333, 0.5, 0.3673], ["C", 0.5, 0.8333, 0.3673], ["C", 0.5, 0.3333, 0.3673], ["C", 0.6667, 0.6667, 0.3673], ["C", 0.8333, 0.0, 0.3673], ["C", 0.6667, 0.1667, 0.3673], ["C", 0.8333, 0.5, 0.3673], ["C", 0.0, 0.8333, 0.3673], ["C", 0.0, 0.3333, 0.3673], ["H", 0.1667, 0.6667, 0.3437], ["H", 0.3333, 0.0, 0.3437], ["H", 0.1667, 0.1667, 0.3437], ["H", 0.3333, 0.5, 0.3437], ["H", 0.5, 0.8333, 0.3437], ["H", 0.5, 0.3333, 0.3437], ["H", 0.6667, 0.6667, 0.3437], ["H", 0.8333, 0.0, 0.3437], ["H", 0.6667, 0.1667, 0.3437], ["H", 0.8333, 0.5, 0.3437], ["H", 0.0, 0.8333, 0.3437], ["H", 0.0, 0.3333, 0.3437], ["Si", 0.0009, 0.5045, 0.9989], ["Si", 0.1657, 0.8345, 0.9999], ["Si", 0.0013, 0.0022, 0.9987], ["Si", 0.1715, 0.3358, 0.9996], ["Si", 0.332, 0.6684, 0.0023], ["Si", 0.336, 0.1721, 0.9999], ["Si", 0.5024, 0.5053, 0.0007], ["Si", 0.6663, 0.8336, 0.0005], ["Si", 0.5035, 0.0013, 0.9995], ["Si", 0.6689, 0.336, 0.0021], ["Si", 0.836, 0.6686, 0.0001], ["Si", 0.8322, 0.1659, 0.9998], ["C", 0.1662, 0.6685, 0.0142], ["C", 0.3354, 0.0027, 0.0122], ["C", 0.1674, 0.1678, 0.0136], ["C", 0.3347, 0.5023, 0.0146], ["C", 0.5006, 0.8347, 0.0145], ["C", 0.502, 0.3377, 0.0141], ["C", 0.6691, 0.6692, 0.0138], ["C", 0.8338, 0.0002, 0.0134], ["C", 0.6674, 0.168, 0.0143], ["C", 0.8353, 0.502, 0.0144], ["C", 0.001, 0.8365, 0.0138], ["C", 0.0016, 0.3354, 0.0118], ["Si", 0.1661, 0.6668, 0.0555], ["Si", 0.3336, 0.0004, 0.0547], ["Si", 0.1665, 0.1665, 0.0551], ["Si", 0.3334, 0.5, 0.0557], ["Si", 0.5002, 0.8338, 0.0557], ["Si", 0.5001, 0.3342, 0.0556], ["Si", 0.6672, 0.6672, 0.0554], ["Si", 0.8336, 0.9999, 0.0551], ["Si", 0.6668, 0.1666, 0.0556], ["Si", 0.834, 0.5005, 0.0556], ["Si", 0.0001, 0.8342, 0.0552], ["Si", 0.0003, 0.3338, 0.0545], ["C", 0.1667, 0.5, 0.0691], ["C", 0.3333, 0.8333, 0.0691], ["C", 0.1667, 1.0, 0.0691], ["C", 0.3333, 0.3333, 0.0691], ["C", 0.5, 0.6667, 0.0691], ["C", 0.5, 0.1667, 0.0691], ["C", 0.6667, 0.5, 0.0691], ["C", 0.8333, 0.8333, 0.0691], ["C", 0.6667, 1.0, 0.0691], ["C", 0.8333, 0.3333, 0.0691], ["C", 0.0, 0.6667, 0.0691], ["C", 0.0, 0.1667, 0.0691], ["Si", 0.1667, 0.5, 0.1107], ["Si", 0.3333, 0.8333, 0.1107], ["Si", 0.1667, 1.0, 0.1107], ["Si", 0.3333, 0.3333, 0.1107], ["Si", 0.5, 0.6667, 0.1107], ["Si", 0.5, 0.1667, 0.1107], ["Si", 0.6667, 0.5, 0.1107], ["Si", 0.8333, 0.8333, 0.1107], ["Si", 0.6667, 1.0, 0.1107], ["Si", 0.8333, 0.3333, 0.1107], ["Si", 0.0, 0.6667, 0.1107], ["Si", 0.0, 0.1667, 0.1107], ["C", 0.1667, 0.6667, 0.1246], ["C", 0.3333, 0.0, 0.1246], ["C", 0.1667, 0.1667, 0.1246], ["C", 0.3333, 0.5, 0.1246], ["C", 0.5, 0.8333, 0.1246], ["C", 0.5, 0.3333, 0.1246], ["C", 0.6667, 0.6667, 0.1246], ["C", 0.8333, 0.0, 0.1246], ["C", 0.6667, 0.1667, 0.1246], ["C", 0.8333, 0.5, 0.1246], ["C", 0.0, 0.8333, 0.1246], ["C", 0.0, 0.3333, 0.1246], ["Si", 0.1667, 0.6667, 0.1661], ["Si", 0.3333, 0.0, 0.1661], ["Si", 0.1667, 0.1667, 0.1661], ["Si", 0.3333, 0.5, 0.1661], ["Si", 0.5, 0.8333, 0.1661], ["Si", 0.5, 0.3333, 0.1661], ["Si", 0.6667, 0.6667, 0.1661], ["Si", 0.8333, 0.0, 0.1661], ["Si", 0.6667, 0.1667, 0.1661], ["Si", 0.8333, 0.5, 0.1661], ["Si", 0.0, 0.8333, 0.1661], ["Si", 0.0, 0.3333, 0.1661], ["C", 1.0, 0.5, 0.1798], ["C", 0.1667, 0.8333, 0.1798], ["C", 0.0, 0.0, 0.1798], ["C", 0.1667, 0.3333, 0.1798], ["C", 0.3333, 0.6667, 0.1798], ["C", 0.3333, 0.1667, 0.1798], ["C", 0.5, 0.5, 0.1798], ["C", 0.6667, 0.8333, 0.1798], ["C", 0.5, 1.0, 0.1798], ["C", 0.6667, 0.3333, 0.1798], ["C", 0.8333, 0.6667, 0.1798], ["C", 0.8333, 0.1667, 0.1798], ["Si", 1.0, 0.5, 0.2215], ["Si", 0.1667, 0.8333, 0.2215], ["Si", 0.0, 0.0, 0.2215], ["Si", 0.1667, 0.3333, 0.2215], ["Si", 0.3333, 0.6667, 0.2215], ["Si", 0.3333, 0.1667, 0.2215], ["Si", 0.5, 0.5, 0.2215], ["Si", 0.6667, 0.8333, 0.2215], ["Si", 0.5, 1.0, 0.2215], ["Si", 0.6667, 0.3333, 0.2215], ["Si", 0.8333, 0.6667, 0.2215], ["Si", 0.8333, 0.1667, 0.2215], ["C", 0.1667, 0.6667, 0.2353], ["C", 0.3333, 0.0, 0.2353], ["C", 0.1667, 0.1667, 0.2353], ["C", 0.3333, 0.5, 0.2353], ["C", 0.5, 0.8333, 0.2353], ["C", 0.5, 0.3333, 0.2353], ["C", 0.6667, 0.6667, 0.2353], ["C", 0.8333, 0.0, 0.2353], ["C", 0.6667, 0.1667, 0.2353], ["C", 0.8333, 0.5, 0.2353], ["C", 0.0, 0.8333, 0.2353], ["C", 0.0, 0.3333, 0.2353], ["H", 0.1667, 0.6667, 0.2589], ["H", 0.3333, 0.0, 0.2589], ["H", 0.1667, 0.1667, 0.2589], ["H", 0.3333, 0.5, 0.2589], ["H", 0.5, 0.8333, 0.2589], ["H", 0.5, 0.3333, 0.2589], ["H", 0.6667, 0.6667, 0.2589], ["H", 0.8333, 0.0, 0.2589], ["H", 0.6667, 0.1667, 0.2589], ["H", 0.8333, 0.5, 0.2589], ["H", 0.0, 0.8333, 0.2589], ["H", 0.0, 0.3333, 0.2589], ["O", 0.0457, 0.5577, 0.8558], ["Ta", 0.0008, 0.8297, 0.6653], ["O", 0.4797, 0.4776, 0.6947], ["O", 0.8248, 0.0055, 0.9166], ["O", 0.5191, 0.4926, 0.639], ["O", 0.1751, 0.1751, 0.9151], ["O", 0.491, 0.0104, 0.8068], ["Ta", 0.9962, 0.3363, 0.6653], ["O", 0.4805, 0.991, 0.6399], ["O", 0.2408, 0.2732, 0.7143], ["O", 0.3136, 0.2757, 0.8453], ["O", 0.3404, 0.5356, 0.8131], ["O", 0.9425, 0.1579, 0.6871], ["O", 0.9379, 0.7331, 0.8562], ["Ta", 0.5755, 0.3991, 0.6699], ["O", 0.6398, 0.7116, 0.7363], ["O", 0.0143, 0.7069, 0.6928], ["Ti", 0.9943, 0.0024, 0.9218], ["Ta", 0.8812, 0.0587, 0.842], ["O", 0.1678, 0.9792, 0.689], ["O", 0.3479, 0.1986, 0.9644], ["O", 0.2711, 0.8985, 0.7596], ["Ta", 0.1377, 0.7686, 0.8689], ["O", 0.9741, 0.9845, 0.6387], ["O", 0.9108, 0.3854, 0.6983], ["Ta", 0.4318, 0.4157, 0.8112], ["O", 0.786, 0.1214, 0.8109], ["O", 0.4142, 0.695, 0.7043], ["O", 0.9828, 0.1852, 0.7544], ["O", 0.4992, 0.5193, 0.9643], ["O", 0.503, 0.3407, 0.9159], ["O", 0.6679, 0.1697, 0.9131], ["O", 0.2396, 0.4662, 0.7474], ["O", 0.0002, 0.0384, 0.8711], ["O", 0.7363, 0.8554, 0.8441], ["Ta", 0.1746, 0.0829, 0.8455], ["O", 0.6394, 0.9324, 0.6915], ["O", 0.5234, 0.9997, 0.964], ["O", 0.5988, 0.5299, 0.8419], ["O", 0.5058, 0.2793, 0.8058], ["Ta", 0.0017, 0.6797, 0.9382], ["O", 0.5639, 0.535, 0.7828], ["O", 0.6485, 0.8242, 0.964], ["O", 0.4163, 0.7345, 0.765], ["Ta", 0.2469, 0.5737, 0.7825], ["Ti", 0.8101, 0.1386, 0.7689], ["O", 0.0218, 0.082, 0.8166], ["Ti", 0.1188, 0.8339, 0.7323], ["Ta", 0.746, 0.6457, 0.7589], ["O", 0.763, 0.3511, 0.8323], ["Ta", 0.8087, 0.9854, 0.6684], ["O", 0.9821, 0.4692, 0.6383], ["O", 0.1775, 0.6886, 0.7977], ["O", 0.6704, 0.3362, 0.9658], ["O", 0.1986, 0.3424, 0.964], ["Ti", 0.5466, 0.81, 0.7341], ["O", 0.0009, 0.5261, 0.9634], ["O", 0.6576, 0.3377, 0.6383], ["Ta", 0.165, 0.1993, 0.7508], ["O", 0.6625, 0.8559, 0.6384], ["O", 0.134, 0.0199, 0.7478], ["O", 0.2065, 0.9767, 0.8743], ["O", 0.3723, 0.5072, 0.9162], ["O", 0.9273, 0.7762, 0.7432], ["O", 0.3574, 0.8943, 0.6883], ["O", 0.0494, 0.4067, 0.7993], ["O", 0.7445, 0.5073, 0.6892], ["O", 0.2883, 0.8153, 0.8454], ["O", 0.8458, 0.6661, 0.9646], ["O", 0.3367, 0.1626, 0.638], ["Ta", 0.6728, 0.0176, 0.9355], ["O", 0.1445, 0.7088, 0.9077], ["O", 0.0021, 0.0084, 0.9627], ["O", 0.8608, 0.8608, 0.6865], ["O", 0.1781, 0.4668, 0.6828], ["O", 0.8338, 0.5081, 0.9146], ["Ti", 0.4577, 0.8358, 0.6677], ["O", 0.6796, 0.9821, 0.7519], ["Ta", 0.3179, 0.4826, 0.7078], ["O", 0.9351, 0.2445, 0.86], ["O", 0.3503, 0.6909, 0.6403], ["O", 0.334, 0.6679, 0.9656], ["O", 0.1322, 0.3178, 0.6381], ["O", 0.7198, 0.2484, 0.7689], ["O", 0.8365, 0.1609, 0.6389], ["Ta", 0.4697, 0.6694, 0.9402], ["O", 0.1631, 0.8602, 0.6384], ["O", 0.0667, 0.6383, 0.7396], ["O", 0.7577, 0.4902, 0.7458], ["O", 0.8122, 0.1461, 0.9643], ["O", 0.8291, 0.716, 0.7986], ["Ti", 0.3421, 0.0464, 0.6688], ["O", 0.2837, 0.2875, 0.7842], ["O", 0.9756, 0.8276, 0.9173], ["O", 0.8631, 0.6876, 0.638], ["Ta", 0.6706, 0.3411, 0.9256], ["Ti", 0.2929, 0.8889, 0.7988], ["Ta", 0.6255, 0.2059, 0.8049], ["O", 0.1479, 0.8184, 0.9643], ["Ta", 0.9563, 0.3938, 0.8347], ["O", 0.4771, 0.2093, 0.6874], ["O", 0.2063, 0.9852, 0.8148], ["Ta", 0.7714, 0.7001, 0.8368], ["O", 0.5298, 0.832, 0.9162], ["Ti", 0.9024, 0.5321, 0.7153], ["Ta", 0.3224, 0.3195, 0.9359]]}, "structure_after_r2scan": {"lattice_angstrom": [[9.228, 5.328, 0.0], [-9.228, 5.328, 0.0], [0.0, 0.0, 45.476]], "sites_fractional": [["Si", 0.9978, 0.4967, 0.6027], ["Si", 0.1661, 0.8376, 0.6024], ["Si", 0.9962, 0.9984, 0.6022], ["Si", 0.1643, 0.3328, 0.6027], ["Si", 0.3362, 0.6701, 0.6043], ["Si", 0.3354, 0.1691, 0.6019], ["Si", 0.5026, 0.4995, 0.6023], ["Si", 0.6658, 0.8365, 0.6015], ["Si", 0.4977, 0.0006, 0.602], ["Si", 0.6655, 0.335, 0.6023], ["Si", 0.8378, 0.6696, 0.6024], ["Si", 0.8335, 0.1665, 0.6016], ["C", 0.1664, 0.6675, 0.5906], ["C", 0.333, 0.0011, 0.5883], ["C", 0.1656, 0.1663, 0.5896], ["C", 0.3338, 0.5012, 0.5903], ["C", 0.4988, 0.8347, 0.5883], ["C", 0.5002, 0.3339, 0.5876], ["C", 0.6688, 0.6693, 0.5894], ["C", 0.833, 0.0012, 0.5879], ["C", 0.6664, 0.1674, 0.5894], ["C", 0.8335, 0.5007, 0.589], ["C", 0.0007, 0.8355, 0.5879], ["C", 0.9991, 0.3328, 0.5879], ["Si", 0.1667, 0.6667, 0.548], ["Si", 0.3332, 0.0, 0.5471], ["Si", 0.1663, 0.1664, 0.5476], ["Si", 0.3333, 0.5003, 0.548], ["Si", 0.4994, 0.8333, 0.5472], ["Si", 0.5, 0.3333, 0.5469], ["Si", 0.6673, 0.6671, 0.5475], ["Si", 0.8335, 0.0003, 0.5469], ["Si", 0.6665, 0.1667, 0.5474], ["Si", 0.8333, 0.5001, 0.5474], ["Si", 0.0001, 0.8338, 0.547], ["Si", 0.9997, 0.3331, 0.547], ["C", 0.1667, 0.5, 0.5335], ["C", 0.3333, 0.8333, 0.5335], ["C", 0.1667, 1.0, 0.5335], ["C", 0.3333, 0.3333, 0.5335], ["C", 0.5, 0.6667, 0.5335], ["C", 0.5, 0.1667, 0.5335], ["C", 0.6667, 0.5, 0.5335], ["C", 0.8333, 0.8333, 0.5335], ["C", 0.6667, 1.0, 0.5335], ["C", 0.8333, 0.3333, 0.5335], ["C", 0.0, 0.6667, 0.5335], ["C", 0.0, 0.1667, 0.5335], ["Si", 0.1667, 0.5, 0.4919], ["Si", 0.3333, 0.8333, 0.4919], ["Si", 0.1667, 1.0, 0.4919], ["Si", 0.3333, 0.3333, 0.4919], ["Si", 0.5, 0.6667, 0.4919], ["Si", 0.5, 0.1667, 0.4919], ["Si", 0.6667, 0.5, 0.4919], ["Si", 0.8333, 0.8333, 0.4919], ["Si", 0.6667, 1.0, 0.4919], ["Si", 0.8333, 0.3333, 0.4919], ["Si", 0.0, 0.6667, 0.4919], ["Si", 0.0, 0.1667, 0.4919], ["C", 0.1667, 0.6667, 0.478], ["C", 0.3333, 0.0, 0.478], ["C", 0.1667, 0.1667, 0.478], ["C", 0.3333, 0.5, 0.478], ["C", 0.5, 0.8333, 0.478], ["C", 0.5, 0.3333, 0.478], ["C", 0.6667, 0.6667, 0.478], ["C", 0.8333, 0.0, 0.478], ["C", 0.6667, 0.1667, 0.478], ["C", 0.8333, 0.5, 0.478], ["C", 0.0, 0.8333, 0.478], ["C", 0.0, 0.3333, 0.478], ["Si", 0.1667, 0.6667, 0.4365], ["Si", 0.3333, 0.0, 0.4365], ["Si", 0.1667, 0.1667, 0.4365], ["Si", 0.3333, 0.5, 0.4365], ["Si", 0.5, 0.8333, 0.4365], ["Si", 0.5, 0.3333, 0.4365], ["Si", 0.6667, 0.6667, 0.4365], ["Si", 0.8333, 0.0, 0.4365], ["Si", 0.6667, 0.1667, 0.4365], ["Si", 0.8333, 0.5, 0.4365], ["Si", 0.0, 0.8333, 0.4365], ["Si", 0.0, 0.3333, 0.4365], ["C", 1.0, 0.5, 0.4228], ["C", 0.1667, 0.8333, 0.4228], ["C", 0.0, 0.0, 0.4228], ["C", 0.1667, 0.3333, 0.4228], ["C", 0.3333, 0.6667, 0.4228], ["C", 0.3333, 0.1667, 0.4228], ["C", 0.5, 0.5, 0.4228], ["C", 0.6667, 0.8333, 0.4228], ["C", 0.5, 1.0, 0.4228], ["C", 0.6667, 0.3333, 0.4228], ["C", 0.8333, 0.6667, 0.4228], ["C", 0.8333, 0.1667, 0.4228], ["Si", 1.0, 0.5, 0.3811], ["Si", 0.1667, 0.8333, 0.3811], ["Si", 0.0, 0.0, 0.3811], ["Si", 0.1667, 0.3333, 0.3811], ["Si", 0.3333, 0.6667, 0.3811], ["Si", 0.3333, 0.1667, 0.3811], ["Si", 0.5, 0.5, 0.3811], ["Si", 0.6667, 0.8333, 0.3811], ["Si", 0.5, 1.0, 0.3811], ["Si", 0.6667, 0.3333, 0.3811], ["Si", 0.8333, 0.6667, 0.3811], ["Si", 0.8333, 0.1667, 0.3811], ["C", 0.1667, 0.6667, 0.3673], ["C", 0.3333, 0.0, 0.3673], ["C", 0.1667, 0.1667, 0.3673], ["C", 0.3333, 0.5, 0.3673], ["C", 0.5, 0.8333, 0.3673], ["C", 0.5, 0.3333, 0.3673], ["C", 0.6667, 0.6667, 0.3673], ["C", 0.8333, 0.0, 0.3673], ["C", 0.6667, 0.1667, 0.3673], ["C", 0.8333, 0.5, 0.3673], ["C", 0.0, 0.8333, 0.3673], ["C", 0.0, 0.3333, 0.3673], ["H", 0.1667, 0.6667, 0.3437], ["H", 0.3333, 0.0, 0.3437], ["H", 0.1667, 0.1667, 0.3437], ["H", 0.3333, 0.5, 0.3437], ["H", 0.5, 0.8333, 0.3437], ["H", 0.5, 0.3333, 0.3437], ["H", 0.6667, 0.6667, 0.3437], ["H", 0.8333, 0.0, 0.3437], ["H", 0.6667, 0.1667, 0.3437], ["H", 0.8333, 0.5, 0.3437], ["H", 0.0, 0.8333, 0.3437], ["H", 0.0, 0.3333, 0.3437], ["Si", 0.9989, 0.4999, 0.9998], ["Si", 0.1643, 0.8311, 1.0], ["Si", 0.0001, 0.9988, 0.9991], ["Si", 0.1697, 0.3326, 0.9996], ["Si", 0.3309, 0.6656, 0.0022], ["Si", 0.3344, 0.169, 0.9998], ["Si", 0.5012, 0.5023, 0.0008], ["Si", 0.6651, 0.8306, 0.0006], ["Si", 0.5024, 0.9987, 0.9994], ["Si", 0.6673, 0.3328, 0.0021], ["Si", 0.8343, 0.665, 0.0005], ["Si", 0.8313, 0.1628, 0.9998], ["C", 0.1654, 0.6657, 0.0143], ["C", 0.3342, 0.9999, 0.012], ["C", 0.1663, 0.1653, 0.0136], ["C", 0.3333, 0.4996, 0.0144], ["C", 0.4994, 0.8322, 0.0144], ["C", 0.5007, 0.3348, 0.014], ["C", 0.668, 0.6665, 0.0138], ["C", 0.8327, 0.9976, 0.0134], ["C", 0.6667, 0.1656, 0.0142], ["C", 0.8334, 0.4986, 0.0147], ["C", 1.0, 0.8336, 0.0139], ["C", 0.0004, 0.3319, 0.012], ["Si", 0.1661, 0.6664, 0.0556], ["Si", 0.3334, 0.9999, 0.0547], ["Si", 0.1663, 0.1661, 0.0551], ["Si", 0.3332, 0.4996, 0.0557], ["Si", 0.5, 0.8334, 0.0556], ["Si", 0.4999, 0.3338, 0.0555], ["Si", 0.667, 0.6667, 0.0554], ["Si", 0.8333, 0.9993, 0.0551], ["Si", 0.6667, 0.1661, 0.0555], ["Si", 0.8335, 0.4998, 0.0557], ["Si", 1.0, 0.8336, 0.0552], ["Si", 1.0, 0.333, 0.0547], ["C", 0.1667, 0.5, 0.0691], ["C", 0.3333, 0.8333, 0.0691], ["C", 0.1667, 1.0, 0.0691], ["C", 0.3333, 0.3333, 0.0691], ["C", 0.5, 0.6667, 0.0691], ["C", 0.5, 0.1667, 0.0691], ["C", 0.6667, 0.5, 0.0691], ["C", 0.8333, 0.8333, 0.0691], ["C", 0.6667, 1.0, 0.0691], ["C", 0.8333, 0.3333, 0.0691], ["C", 0.0, 0.6667, 0.0691], ["C", 0.0, 0.1667, 0.0691], ["Si", 0.1667, 0.5, 0.1107], ["Si", 0.3333, 0.8333, 0.1107], ["Si", 0.1667, 1.0, 0.1107], ["Si", 0.3333, 0.3333, 0.1107], ["Si", 0.5, 0.6667, 0.1107], ["Si", 0.5, 0.1667, 0.1107], ["Si", 0.6667, 0.5, 0.1107], ["Si", 0.8333, 0.8333, 0.1107], ["Si", 0.6667, 1.0, 0.1107], ["Si", 0.8333, 0.3333, 0.1107], ["Si", 0.0, 0.6667, 0.1107], ["Si", 0.0, 0.1667, 0.1107], ["C", 0.1667, 0.6667, 0.1246], ["C", 0.3333, 0.0, 0.1246], ["C", 0.1667, 0.1667, 0.1246], ["C", 0.3333, 0.5, 0.1246], ["C", 0.5, 0.8333, 0.1246], ["C", 0.5, 0.3333, 0.1246], ["C", 0.6667, 0.6667, 0.1246], ["C", 0.8333, 0.0, 0.1246], ["C", 0.6667, 0.1667, 0.1246], ["C", 0.8333, 0.5, 0.1246], ["C", 0.0, 0.8333, 0.1246], ["C", 0.0, 0.3333, 0.1246], ["Si", 0.1667, 0.6667, 0.1661], ["Si", 0.3333, 0.0, 0.1661], ["Si", 0.1667, 0.1667, 0.1661], ["Si", 0.3333, 0.5, 0.1661], ["Si", 0.5, 0.8333, 0.1661], ["Si", 0.5, 0.3333, 0.1661], ["Si", 0.6667, 0.6667, 0.1661], ["Si", 0.8333, 0.0, 0.1661], ["Si", 0.6667, 0.1667, 0.1661], ["Si", 0.8333, 0.5, 0.1661], ["Si", 0.0, 0.8333, 0.1661], ["Si", 0.0, 0.3333, 0.1661], ["C", 1.0, 0.5, 0.1798], ["C", 0.1667, 0.8333, 0.1798], ["C", 0.0, 0.0, 0.1798], ["C", 0.1667, 0.3333, 0.1798], ["C", 0.3333, 0.6667, 0.1798], ["C", 0.3333, 0.1667, 0.1798], ["C", 0.5, 0.5, 0.1798], ["C", 0.6667, 0.8333, 0.1798], ["C", 0.5, 1.0, 0.1798], ["C", 0.6667, 0.3333, 0.1798], ["C", 0.8333, 0.6667, 0.1798], ["C", 0.8333, 0.1667, 0.1798], ["Si", 1.0, 0.5, 0.2215], ["Si", 0.1667, 0.8333, 0.2215], ["Si", 0.0, 0.0, 0.2215], ["Si", 0.1667, 0.3333, 0.2215], ["Si", 0.3333, 0.6667, 0.2215], ["Si", 0.3333, 0.1667, 0.2215], ["Si", 0.5, 0.5, 0.2215], ["Si", 0.6667, 0.8333, 0.2215], ["Si", 0.5, 1.0, 0.2215], ["Si", 0.6667, 0.3333, 0.2215], ["Si", 0.8333, 0.6667, 0.2215], ["Si", 0.8333, 0.1667, 0.2215], ["C", 0.1667, 0.6667, 0.2353], ["C", 0.3333, 0.0, 0.2353], ["C", 0.1667, 0.1667, 0.2353], ["C", 0.3333, 0.5, 0.2353], ["C", 0.5, 0.8333, 0.2353], ["C", 0.5, 0.3333, 0.2353], ["C", 0.6667, 0.6667, 0.2353], ["C", 0.8333, 0.0, 0.2353], ["C", 0.6667, 0.1667, 0.2353], ["C", 0.8333, 0.5, 0.2353], ["C", 0.0, 0.8333, 0.2353], ["C", 0.0, 0.3333, 0.2353], ["H", 0.1667, 0.6667, 0.2589], ["H", 0.3333, 0.0, 0.2589], ["H", 0.1667, 0.1667, 0.2589], ["H", 0.3333, 0.5, 0.2589], ["H", 0.5, 0.8333, 0.2589], ["H", 0.5, 0.3333, 0.2589], ["H", 0.6667, 0.6667, 0.2589], ["H", 0.8333, 0.0, 0.2589], ["H", 0.6667, 0.1667, 0.2589], ["H", 0.8333, 0.5, 0.2589], ["H", 0.0, 0.8333, 0.2589], ["H", 0.0, 0.3333, 0.2589], ["O", 0.0335, 0.4904, 0.8624], ["Ta", 0.9991, 0.8288, 0.666], ["O", 0.4567, 0.4716, 0.6906], ["O", 0.8224, 0.9916, 0.9166], ["O", 0.518, 0.4921, 0.6375], ["O", 0.1702, 0.1661, 0.9146], ["O", 0.4794, 0.9654, 0.809], ["Ta", 0.002, 0.3329, 0.6644], ["O", 0.4845, 0.9967, 0.6386], ["O", 0.2595, 0.2675, 0.7214], ["O", 0.3143, 0.2054, 0.8481], ["O", 0.3237, 0.4694, 0.8245], ["O", 0.9446, 0.1568, 0.6868], ["O", 0.9383, 0.6775, 0.8578], ["Ta", 0.5604, 0.3893, 0.6675], ["O", 0.5861, 0.6381, 0.7432], ["O", 0.0111, 0.7127, 0.6977], ["Ti", 0.992, 0.9901, 0.9227], ["Ta", 0.8692, 0.9946, 0.8439], ["O", 0.1626, 0.9966, 0.6836], ["O", 0.3425, 0.1913, 0.9642], ["O", 0.2491, 0.8323, 0.7627], ["Ta", 0.1332, 0.708, 0.8704], ["O", 0.9713, 0.9791, 0.6385], ["O", 0.8928, 0.3779, 0.6942], ["Ta", 0.426, 0.3652, 0.818], ["O", 0.7789, 0.0653, 0.8132], ["O", 0.3919, 0.6812, 0.7178], ["O", 0.9806, 0.1454, 0.7561], ["O", 0.4967, 0.5144, 0.9642], ["O", 0.4961, 0.3305, 0.9159], ["O", 0.667, 0.1608, 0.9131], ["O", 0.2331, 0.4427, 0.7551], ["O", 0.9987, 0.9881, 0.8723], ["O", 0.7316, 0.7906, 0.8451], ["Ta", 0.1656, 0.017, 0.8467], ["O", 0.6371, 0.9365, 0.6879], ["O", 0.5226, 0.9962, 0.9637], ["O", 0.5937, 0.4626, 0.8478], ["O", 0.5061, 0.2415, 0.8028], ["Ta", 0.997, 0.6678, 0.9395], ["O", 0.553, 0.5058, 0.7917], ["O", 0.6465, 0.8203, 0.964], ["O", 0.4011, 0.6975, 0.7832], ["Ta", 0.2267, 0.505, 0.7931], ["Ti", 0.8065, 0.0855, 0.7718], ["O", 0.0094, 0.0176, 0.8181], ["Ti", 0.0797, 0.7788, 0.7392], ["Ta", 0.7185, 0.5944, 0.7628], ["O", 0.7466, 0.2931, 0.8353], ["Ta", 0.8086, 0.9834, 0.6677], ["O", 0.9896, 0.4707, 0.6384], ["O", 0.141, 0.6157, 0.8008], ["O", 0.6658, 0.3291, 0.9657], ["O", 0.1931, 0.3358, 0.9638], ["Ti", 0.5086, 0.7528, 0.7492], ["O", 0.9964, 0.5156, 0.9642], ["O", 0.658, 0.3379, 0.6381], ["Ta", 0.1667, 0.1659, 0.7545], ["O", 0.6648, 0.8574, 0.6372], ["O", 0.1411, 0.9893, 0.748], ["O", 0.2027, 0.9164, 0.8754], ["O", 0.3667, 0.4999, 0.9164], ["O", 0.8931, 0.7497, 0.7497], ["O", 0.3524, 0.891, 0.6861], ["O", 0.0358, 0.337, 0.807], ["O", 0.7275, 0.5099, 0.6881], ["O", 0.2841, 0.7458, 0.8474], ["O", 0.8422, 0.6589, 0.965], ["O", 0.3487, 0.1738, 0.6376], ["Ta", 0.672, 0.0104, 0.936], ["O", 0.1383, 0.6731, 0.9106], ["O", 0.0005, 0.001, 0.9631], ["O", 0.855, 0.8548, 0.6864], ["O", 0.1688, 0.4491, 0.6891], ["O", 0.8261, 0.4993, 0.9152], ["Ti", 0.4651, 0.8503, 0.6649], ["O", 0.6757, 0.9256, 0.755], ["Ta", 0.3148, 0.4711, 0.7127], ["O", 0.9098, 0.1725, 0.8645], ["O", 0.3553, 0.692, 0.6401], ["O", 0.3323, 0.6635, 0.9654], ["O", 0.1426, 0.3254, 0.6384], ["O", 0.7187, 0.1957, 0.7705], ["O", 0.8423, 0.1623, 0.6384], ["Ta", 0.4672, 0.6626, 0.9404], ["O", 0.1631, 0.8587, 0.6384], ["O", 0.013, 0.5897, 0.7429], ["O", 0.7232, 0.4473, 0.7443], ["O", 0.8132, 0.1413, 0.9641], ["O", 0.8209, 0.637, 0.802], ["Ti", 0.3363, 0.0443, 0.6679], ["O", 0.2742, 0.2479, 0.7892], ["O", 0.9762, 0.8158, 0.9181], ["O", 0.8666, 0.6856, 0.6382], ["Ta", 0.6637, 0.3303, 0.9256], ["Ti", 0.282, 0.8166, 0.8004], ["Ta", 0.6155, 0.1573, 0.8058], ["O", 0.1457, 0.8115, 0.9643], ["Ta", 0.9353, 0.3265, 0.8412], ["O", 0.4714, 0.2077, 0.6875], ["O", 0.1907, 0.9118, 0.8165], ["Ta", 0.7653, 0.6328, 0.8397], ["O", 0.5275, 0.8261, 0.9164], ["Ti", 0.871, 0.5103, 0.712], ["Ta", 0.3164, 0.3116, 0.9358]]}, "definitions": "The barrier for holes is the channel's valence edge less the insulator's, and that for electrons is the insulator's conduction edge less the channel's. By our own rule, the glass's valence edge passes over one filled level for every 20 anions, which in oxides usually puts it 0.2 to 0.7 eV under the highest, and with nitrogen can put it further. Its conduction edge passes over up to as many empty levels that are spread over fewer than ten atoms.", "run_times": ["r²SCAN and HSE06 on the channel's crystal (8 atoms): 8 s on 16 vCPUs (Intel Xeon).", "melt, quench and vibrations of the glass with PET-MAD, 6 runs (97 atoms): 1,392 to 2,177 s each on 4 vCPUs (AMD EPYC).", "r²SCAN relaxation of the glass in the DFT code, 6 runs (97 atoms): 193 to 1,051 s each on 16 vCPUs (AMD EPYC, Intel Xeon).", "levels of the glass in the DFT code, once with HSE06 and twice with dielectric-dependent PBE0, 6 runs (97 atoms): 262 to 552 s each on 16 vCPUs (AMD EPYC, Intel Xeon).", "melt and quench of the insulator on the channel with PET-MAD, 10 runs (274 atoms): 732 to 4,322 s each on 16 vCPUs (AMD EPYC, Intel Xeon).", "r²SCAN relaxation of the stack in the DFT code, 10 runs (370 atoms): 212 to 464 s each on 16 vCPUs (AMD EPYC)."]}